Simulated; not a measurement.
{"formula": "Co2Ni8Ge", "space_group": "C2/m", "property": "orbital make-up of the electronic states", "method": {"name": "r²SCAN, with Löwdin's projections of the states", "program": "our DFT code", "known_error": "In our tests on 61 crystals, our DFT code and VASP agreed within 0.05 eV on a centre and 1 point on a share nine times in ten, but another choice of orbitals often changes a share by 10 to 60% of itself, and typically moves a centre by 0.1 eV, or by 0.3 for an early metal's d and 0.7 for a metal's p."}, "notes": ["Our DFT code projects the states on free atoms' orbitals, made orthogonal by Löwdin's method, and our own script averages over energy, so counts and shares are approximate.", "A shell's centre is the mean energy of the middle 80% of its filled states, over all its element's atoms, and its marks are the means around their 10% and 90% points. Its count includes its share of the bonds, so a formally empty shell has one too.", "Energies are from the Fermi level, and states are counted down to −12 eV, or −17 for Ge 4s and Ge 4p. A shell may have gaps between its marks, so its centre is a mean and needn't be a level. Weight in a distant band can pull a mark far out, and the centre too.", "Densities of states are of both spins, and are converged to about 5%, except beside narrow peaks and in dips. Those at the Fermi level are averaged over about 0.1 eV, so beside a steep edge they take in its tail.", "The rest of the states lies in shells that aren't named, such as most elements' outer s, or in no orbital, as between the atoms. Most metals' empty p shells aren't projected on, so their neighbours' counts and shares take in part of that weight.", "The remaining notes are on the crystal's structure and ground state.", "r²SCAN puts the magnetic metals Cr, Fe and Co too low in energy beside many of their compounds, so one that has been made can seem unstable, most of all where that element is among its competing phases.", "r²SCAN can give a metal moments that are too large, or that the real one lacks, and can choose the wrong order."], "structure": {"cell": {"a": 12.67, "b": 3.524, "c": 5.469, "beta": 103.96}, "sites": [["Co", "4i", 0.2728, 0, 0.3675], ["Ni", "4i", 0.0912, 0, 0.4535], ["Ni", "4i", 0.1835, 0, 0.9105], ["Ni", "4i", 0.3617, 0, 0.8138], ["Ni", "4i", 0.4522, 0, 0.2747], ["Ge", "2a", 0, 0, 0]], "relaxed_in": "r²SCAN", "starting_structure": "a calculated one from the Alexandria database"}, "values": {"filled_shells": {"Co 3d": {"electrons_per_atom": 7.7, "centre_eV": -3.02, "lower_mark_eV": -5.0, "upper_mark_eV": -0.9}, "Ni 3d": {"electrons_per_atom": 8.8, "centre_eV": -2.29, "lower_mark_eV": -4.3, "upper_mark_eV": -0.8}, "Ge 4s": {"electrons_per_atom": 1.5, "centre_eV": -10.11, "lower_mark_eV": -11.8, "upper_mark_eV": -4.2}, "Ge 4p": {"electrons_per_atom": 3.2, "centre_eV": -5.01, "lower_mark_eV": -7.4, "upper_mark_eV": -1.8}}, "states_at_the_fermi_level_per_eV_per_atom": 0.93, "mean_states_per_eV_per_atom_in_ranges_from_the_fermi_level": {"−1.5 to 0 eV": 1.58, "−0.3 to 0 eV": 0.88, "0 to 0.3 eV": 0.97, "0 to 1.5 eV": 0.71}, "shares_at_the_fermi_level_percent": {"Ni 3d": 68, "Co 3d": 21, "Ge 4p": 2, "Ge 4s": 1, "the rest": 8}, "states_at_the_fermi_level_per_eV_per_atom_of_its_element": {"Co 3d": 1.07, "Ni 3d": 0.87, "Ge 4s": 0.078, "Ge 4p": 0.25}}, "ground_state": {"method": "r²SCAN", "program": "our DFT code", "energy_above_hull_meV_per_atom": 41, "magnetic_order": "ferromagnetic"}, "notes_on_the_results": {"notes": ["Within 1.5 eV of the Fermi level the density of states, per eV and atom and averaged over about 0.1 eV, is highest (2.62) at −1.10 eV. Within 1.5 eV of the Fermi level it is lowest (0.34) at the upper end of that range."]}, "run_times": {"this_property": ["Our DFT code, r²SCAN single point with density of states (11 atoms, 847 k-points, 4,693-point k-mesh for the density of states, spin-polarised): 2.7 min on 16 vCPUs (AMD EPYC)."]}}